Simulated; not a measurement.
{"material": "amorphous SiO₂/largely crystalline HfO₂ with an oxide layer of 50% Lu and 50% Nd", "family": "dipole layers between amorphous silica and largely crystalline hafnia", "design": {"dopant": "Lu", "codopant": "Nd", "share": 50}, "added_cations_1e14_per_cm2": {"Lu": 3.63, "Nd": 3.63}, "method": "Learned potentials made this structure. NEP89 quenched the two films, and PET-MAD relaxed them, and then, with every mass set to 25 u, melted the middle of the stack at 5000 K, held it at 3200 K for 4.5 ps, cooled it to 1400 K in 9 ps and then to 100 K, and relaxed it. r²SCAN in our DFT code at 500 eV (PAW, Γ point, dipole correction) then relaxed it for up to 12 steps, towards 0.12 eV/Å. Atoms tagged 0 stayed where the potentials put them, and those tagged 2 moved as one body. The undoped stacks' and crystalline oxides' values were calculated beforehand in our DFT code, with the same PAW files. A threshold shift is the vacuum step of a blank, which is the same stack with a layer of HfO₂, less this stack's. The learned potential is poor for open 4f shells, so it melted La in place of Nd, and only the DFT relaxation tells the two apart. There Nd is trivalent, with its 4f electrons held in the core, so their levels are left out of the gap.", "check_against_measurements": "This method missed its check: for six elements, differences between mean shifts were 0.32 V off, where 0.25 was allowed and predicting no change gives 0.44. That supports a large change's direction, and not its size. The other quantities are unchecked. No measured shift was compared for Lu. No measured shift was compared for Nd.", "limits": "There is no silicon channel, gate metal or fixed charge, and the layer was put at the interface by hand. The potentials have no explicit long-range electrostatics. PET-MAD's energies favour large dipoles more than r²SCAN's do, so it probably exaggerates differences between layers. The slab's free faces can set its gap. The melt's height is fixed by an assumed volume for each oxide, which the added thickness mostly repeats.", "note": "This is one small glass. Its step scatters from glass to glass by 0.6 to 1.2 V, depending on the layer, so only the mean of many is a prediction. A state's shares are as our DFT code divides it among the atoms, and another division would give other shares.", "caution": "Some of these results are doubtful; see the notes after them.", "zero_of_the_shifts": "The blank only adds HfO₂ to HfO₂, which should shift nothing, yet its vacuum step lies 0.26 ± 0.05 V from that of the stack with no layer, for an unknown cause. So the zero of these shifts is unsure by about that much, and those from the blank were mostly more negative than the measured ones.", "threshold_shift_of_all_cells_V": {"mean": -0.295, "standard_error": 0.064, "cells": 128, "mean_from_the_stack_with_no_layer": -0.03}, "r2SCAN": {"vacuum_step_hafnia_less_silica_eV": -0.762, "slab_gap_eV": 4.255, "highest_filled_state_shares": {"Si": 0.01, "O": 0.95, "Hf": 0.03, "Lu": 0.01, "Nd": 0.0}, "lowest_empty_state_shares": {"Si": 0.0, "O": 0.42, "Hf": 0.58, "Lu": 0.0, "Nd": 0.0}, "threshold_shift_V": -0.854, "largest_force_left_eV_per_angstrom": 0.779, "dopants": {"Lu": {"effective_coordination_number": 5.21, "oxygen_bond_angstrom": 2.213, "share_of_its_oxygens_on_Si": 0.53, "share_of_its_oxygens_on_Hf": 0.47}, "Nd": {"effective_coordination_number": 5.91, "oxygen_bond_angstrom": 2.417, "share_of_its_oxygens_on_Si": 0.3, "share_of_its_oxygens_on_Hf": 0.87}}, "Si_O_Si_bridges": 40, "oxygens_on_one_Si": 16, "O_O_bonds": 0}, "structure_from_the_learned_potentials": {"cell_angstrom": [10.5, 10.5, 29.0], "elements": "Si O Si O O O O O O Si O O O O Si Si O Si O Si O O O O Si O Si Si O O Si O O Si Si Si O O O Si O Si O O O Si Si Si Si O O O O O O O O O O O Si Si O O Si O O Si O O O O Hf O O O O O O O O O O O Hf Hf Hf O Hf O O O O O Hf Hf O O Hf O Hf O O O Hf O O O O Hf Hf O O Hf O O O O Hf Hf O O Hf Hf O O Hf O O Hf O O O Hf Hf O O O Hf O Hf O Hf O O O Lu O O O O O O Lu O Nd O Nd Lu O Nd O Lu Nd", "tags": "11101010110010101110000110000110000010011010110111100110111000100001110011112122211211121222111221212222121122212221211121121112211112211221222211111111111111111111", "positions_angstrom": [[4.092, 0.971, 13.071], [0.193, 0.476, 10.149], [5.044, 9.063, 11.46], [9.895, 1.526, 6.076], [5.53, 4.835, 12.121], [2.95, 8.216, 5.354], [4.423, 0.07, 11.753], [3.954, 6.67, 8.779], [0.45, 8.783, 15.62], [8.692, 2.341, 12.621], [7.539, 0.433, 5.308], [5.524, 9.154, 5.279], [1.317, 9.013, 11.738], [8.316, 4.594, 7.72], [7.8, 10.106, 11.458], [4.426, 3.384, 8.602], [2.903, 4.811, 11.666], [7.011, 5.188, 8.628], [1.806, 2.49, 10.366], [0.412, 2.685, 6.619], [1.203, 8.597, 7.265], [1.874, 0.763, 8.244], [1.94, 2.366, 6.203], [6.454, 6.764, 8.377], [9.702, 6.192, 13.203], [10.326, 4.081, 6.054], [7.068, 9.426, 5.749], [8.041, 10.284, 8.349], [0.317, 2.795, 8.248], [9.768, 3.123, 11.74], [2.962, 6.283, 16.189], [9.375, 7.399, 7.3], [2.1, 6.208, 6.848], [9.219, 7.242, 5.682], [4.06, 9.236, 6.009], [2.875, 1.327, 7.054], [7.398, 3.406, 12.774], [3.12, 4.274, 8.274], [8.546, 5.795, 5.357], [7.172, 4.782, 11.848], [6.597, 9.203, 12.037], [1.636, 7.568, 6.076], [10.022, 5.434, 14.664], [5.764, 4.244, 8.249], [7.386, 4.925, 10.22], [4.222, 3.889, 11.63], [8.265, 1.59, 6.185], [5.104, 7.798, 8.575], [0.122, 9.468, 10.772], [4.56, 3.178, 10.21], [7.635, 10.115, 9.851], [0.289, 7.352, 5.149], [3.415, 0.221, 6.01], [0.431, 5.978, 12.157], [5.28, 8.73, 9.868], [9.588, 9.929, 8.013], [8.237, 5.801, 12.518], [4.18, 2.652, 12.743], [7.833, 1.126, 11.938], [7.849, 1.303, 7.763], [10.303, 8.498, 8.063], [2.657, 5.803, 8.323], [1.599, 5.964, 9.547], [7.112, 9.356, 7.381], [8.732, 4.411, 6.176], [4.313, 8.902, 7.56], [8.168, 8.371, 5.148], [1.02, 1.626, 9.304], [9.298, 9.519, 11.748], [10.491, 8.276, 9.655], [4.19, 2.051, 7.699], [7.878, 3.098, 5.683], [5.768, 6.916, 16.162], [6.195, 3.477, 18.473], [7.552, 5.864, 20.26], [9.647, 7.717, 13.742], [0.705, 4.278, 23.851], [7.564, 3.074, 15.675], [4.206, 4.278, 23.851], [0.706, 9.527, 23.852], [9.458, 1.868, 21.842], [7.207, 8.498, 19.488], [6.005, 0.616, 18.051], [7.706, 9.526, 23.851], [9.505, 7.22, 15.754], [4.313, 3.98, 17.531], [5.918, 7.008, 19.693], [4.207, 9.526, 23.851], [2.556, 6.65, 19.126], [5.957, 9.844, 22.032], [5.954, 1.871, 21.842], [9.457, 9.843, 22.031], [1.564, 6.65, 16.963], [2.565, 10.329, 17.826], [9.598, 1.621, 19.608], [2.455, 8.376, 23.422], [4.203, 7.086, 23.789], [9.294, 1.708, 14.0], [9.457, 3.127, 23.424], [7.826, 10.417, 15.942], [4.207, 5.711, 22.321], [7.708, 4.277, 23.852], [7.709, 7.085, 23.792], [4.208, 1.837, 23.798], [7.551, 4.371, 17.264], [2.456, 4.596, 22.033], [7.562, 6.99, 15.412], [7.672, 1.111, 20.188], [9.457, 4.591, 22.029], [5.957, 3.126, 23.425], [9.457, 8.376, 23.423], [9.201, 0.344, 18.114], [0.706, 7.085, 23.796], [4.208, 0.464, 22.326], [2.45, 7.122, 21.838], [4.117, 5.657, 20.188], [0.707, 1.836, 23.797], [2.405, 4.498, 18.294], [8.869, 1.516, 16.111], [2.648, 9.766, 19.699], [2.458, 1.874, 21.844], [4.382, 2.468, 16.288], [5.754, 1.752, 19.637], [2.456, 3.128, 23.426], [1.256, 8.27, 19.189], [1.056, 5.604, 20.17], [2.262, 3.633, 20.094], [5.958, 4.594, 22.034], [5.957, 7.119, 21.84], [7.422, 9.64, 17.796], [3.863, 7.227, 15.245], [0.712, 0.355, 20.153], [5.784, 8.747, 16.924], [7.708, 0.461, 22.324], [0.706, 5.713, 22.322], [4.02, 6.236, 17.525], [5.295, 0.964, 14.19], [7.706, 1.835, 23.794], [0.708, 0.464, 22.325], [9.323, 5.556, 17.283], [7.709, 5.71, 22.322], [9.46, 7.119, 21.84], [5.956, 8.376, 23.422], [2.458, 9.848, 22.034], [4.087, 7.917, 12.009], [2.826, 4.724, 15.756], [2.283, 7.024, 11.439], [0.594, 2.944, 19.454], [5.72, 4.766, 16.056], [3.932, 2.82, 19.305], [0.326, 1.054, 16.08], [4.245, 0.429, 20.258], [8.971, 2.886, 17.825], [5.711, 3.079, 14.592], [6.615, 6.224, 17.931], [0.641, 4.176, 16.723], [9.147, 8.322, 17.51], [0.518, 10.189, 13.909], [0.472, 9.762, 17.436], [3.933, 8.176, 19.524], [4.352, 0.116, 16.269], [2.754, 0.503, 13.847], [0.841, 4.249, 10.845], [9.389, 6.979, 19.402]]}, "structure_after_r2SCAN": {"cell_angstrom": [10.5, 10.5, 29.0], "elements": "Si O Si O O O O O O Si O O O O Si Si O Si O Si O O O O Si O Si Si O O Si O O Si Si Si O O O Si O Si O O O Si Si Si Si O O O O O O O O O O O Si Si O O Si O O Si O O O O Hf O O O O O O O O O O O Hf Hf Hf O Hf O O O O O Hf Hf O O Hf O Hf O O O Hf O O O O Hf Hf O O Hf O O O O Hf Hf O O Hf Hf O O Hf O O Hf O O O Hf Hf O O O Hf O Hf O Hf O O O Lu O O O O O O Lu O Nd O Nd Lu O Nd O Lu Nd", "tags": "11101010110010101110000110000110000010011010110111100110111000100001110011112122211211121222111221212222121122212221211121121112211112211221222211111111111111111111", "positions_angstrom": [[4.248, 1.066, 12.942], [0.166, 0.477, 10.144], [5.067, 9.096, 11.377], [9.895, 1.526, 6.076], [5.504, 4.888, 12.084], [2.95, 8.216, 5.354], [4.491, 0.133, 11.629], [3.954, 6.67, 8.779], [0.496, 9.196, 15.258], [8.656, 2.395, 12.268], [7.539, 0.433, 5.308], [5.524, 9.154, 5.279], [1.328, 9.093, 11.737], [8.316, 4.594, 7.72], [7.801, 10.067, 11.445], [4.426, 3.384, 8.602], [2.903, 4.887, 11.541], [6.991, 5.226, 8.553], [1.806, 2.46, 10.386], [0.412, 2.685, 6.619], [1.203, 8.597, 7.265], [1.874, 0.763, 8.244], [1.94, 2.366, 6.203], [6.432, 6.774, 8.236], [9.677, 6.077, 13.149], [10.326, 4.081, 6.054], [7.068, 9.426, 5.749], [8.041, 10.284, 8.349], [0.317, 2.795, 8.248], [9.61, 3.153, 11.243], [2.893, 6.483, 15.655], [9.375, 7.399, 7.3], [2.1, 6.208, 6.848], [9.219, 7.242, 5.682], [4.06, 9.236, 6.009], [2.875, 1.327, 7.054], [7.361, 3.41, 12.501], [3.12, 4.274, 8.274], [8.546, 5.795, 5.357], [7.137, 4.849, 11.729], [6.591, 9.181, 12.044], [1.636, 7.568, 6.076], [9.976, 5.297, 14.568], [5.764, 4.244, 8.249], [7.343, 5.066, 10.139], [4.2, 3.957, 11.56], [8.265, 1.59, 6.185], [5.107, 7.791, 8.539], [0.099, 9.474, 10.786], [4.581, 3.183, 10.192], [7.676, 9.992, 9.838], [0.289, 7.352, 5.149], [3.415, 0.221, 6.01], [0.394, 5.868, 12.081], [5.365, 8.723, 9.812], [9.588, 9.929, 8.013], [8.191, 5.812, 12.46], [4.121, 2.729, 12.646], [7.775, 1.123, 11.774], [7.849, 1.303, 7.763], [10.303, 8.498, 8.063], [2.657, 5.803, 8.323], [1.561, 6.024, 9.486], [7.112, 9.356, 7.381], [8.732, 4.411, 6.176], [4.313, 8.902, 7.56], [8.168, 8.371, 5.148], [1.01, 1.615, 9.31], [9.31, 9.556, 11.799], [10.474, 8.284, 9.667], [4.19, 2.051, 7.699], [7.878, 3.098, 5.683], [5.722, 7.182, 15.757], [6.311, 3.822, 18.013], [7.626, 6.315, 19.86], [9.672, 7.616, 13.624], [0.753, 4.755, 23.452], [7.635, 3.455, 15.303], [4.255, 4.755, 23.452], [0.754, 10.004, 23.453], [9.506, 2.346, 21.443], [7.299, 8.877, 19.0], [6.098, 0.911, 17.674], [7.754, 10.003, 23.452], [9.76, 7.387, 15.568], [4.364, 4.354, 17.15], [5.988, 7.452, 19.336], [4.256, 10.004, 23.452], [2.653, 7.067, 18.813], [6.005, 10.321, 21.633], [6.003, 2.348, 21.443], [9.506, 10.32, 21.632], [1.341, 6.802, 16.094], [2.612, 10.744, 17.449], [9.634, 2.06, 19.17], [2.504, 8.853, 23.023], [4.251, 7.563, 23.39], [9.429, 1.94, 13.62], [9.506, 3.604, 23.025], [7.994, 10.777, 15.484], [4.255, 6.188, 21.922], [7.757, 4.754, 23.453], [7.757, 7.562, 23.393], [4.256, 2.314, 23.4], [7.632, 4.887, 16.784], [2.504, 5.073, 21.634], [7.677, 6.697, 15.433], [7.735, 1.576, 19.803], [9.506, 5.068, 21.63], [6.005, 3.603, 23.026], [9.506, 8.853, 23.024], [9.214, 0.729, 17.73], [0.755, 7.562, 23.397], [4.256, 0.942, 21.927], [2.499, 7.599, 21.439], [4.183, 6.111, 19.822], [0.756, 2.313, 23.398], [2.482, 5.009, 17.997], [8.942, 1.921, 15.726], [2.708, 10.197, 19.316], [2.507, 2.351, 21.445], [4.481, 2.721, 16.07], [5.853, 2.168, 19.189], [2.505, 3.605, 23.027], [1.334, 8.655, 18.689], [1.065, 6.065, 19.806], [2.329, 4.04, 19.728], [6.006, 5.071, 21.635], [6.006, 7.597, 21.441], [7.511, 9.956, 17.278], [3.858, 7.294, 14.655], [0.752, 0.778, 19.742], [5.915, 9.085, 16.304], [7.756, 0.938, 21.925], [0.754, 6.19, 21.923], [3.824, 6.792, 17.034], [5.502, 1.145, 13.977], [7.755, 2.312, 23.395], [0.756, 0.941, 21.926], [9.464, 5.9, 17.219], [7.757, 6.188, 21.923], [9.508, 7.596, 21.441], [6.005, 8.854, 23.023], [2.506, 10.325, 21.636], [4.059, 7.977, 11.869], [2.912, 4.859, 15.498], [2.236, 7.064, 11.452], [0.727, 3.32, 18.929], [5.66, 5.064, 15.656], [4.009, 3.275, 18.962], [0.43, 1.574, 15.779], [4.281, 0.874, 19.849], [9.047, 3.283, 17.432], [5.734, 3.324, 14.341], [6.298, 6.48, 17.614], [0.684, 4.382, 16.567], [9.235, 8.672, 17.11], [0.723, 10.667, 13.684], [0.513, 10.171, 17.081], [4.013, 8.621, 19.149], [4.405, 0.428, 15.991], [3.003, 0.574, 13.869], [0.814, 4.279, 10.653], [9.483, 7.413, 19.062]]}, "notes_on_the_results": {"known_limit": "Where our DFT code holds a lanthanide's 4f shell in the core, it uses pslibrary's PAW files with an added f projector. That projector was set by agreement with VASP, so a repeat in VASP isn't wholly independent. "}, "run_times": ["melt and quench of 2 cells with the learned potential PET-MAD, 64 runs (164 atoms): 2,451 to 6,297 s each on 4 vCPUs (AMD EPYC, Intel Xeon).", "r²SCAN relaxation in our DFT code, 128 runs (164 atoms): 128 to 1,250 s each on 16 vCPUs (AMD EPYC, Intel Xeon).", "HSE06 single point in our DFT code, 4 runs (164 atoms): 422 to 1,020 s each on 16 vCPUs (AMD EPYC, Intel Xeon)."]}